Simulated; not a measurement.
{"material": "amorphous B₀.₉Al₀.₁O₁.₅ on Ge", "family": "amorphous insulators on silicon, germanium and other cubic channels", "design": {"channel": "Ge", "host": "B", "guest": "Al", "share": 0.1, "nitrogen": 0}, "what": "one periodic stack of amorphous B₀.₉Al₀.₁O₁.₅ and Ge(001), with two interfaces", "formula": "Al6B58Ge88O112", "method": "A stack is periodic, with two abrupt interfaces on Ge(001), and has no native oxide, interlayer, hydrogen or fixed charge. The insulator has just enough extra anions to take the electrons of the faces' cut bonds. The insulator was melted and quenched between the faces by the learned potential PET-MAD, with every mass set to 25 u, under restraints that keep the channel whole, its back bonds free of anions, the anions apart and the film unpolarised. Then r²SCAN relaxed it for up to about eight steps at one k-point, with the channel's inner planes held, and lined up the two sides by the potentials at their atoms. The insulator's edges are medians over 6 cells of the glass alone, which PET-MAD quenched and r²SCAN relaxed. They are from PBE0 with 1/ε∞ of exact exchange, in one snapshot of PET-MAD's zero-point and 300 K vibrations. The channel's edges are HSE06's at r²SCAN's lattice, with the valence edge raised as spin–orbit coupling raises r²SCAN's. The code is our DFT code, but for the channel's lattice and spin–orbit shift and the glass's ε∞, which are VASP's.", "check_against_measurements": {"summary": "This method failed its check, against internal photoemission from one group on 12 channels and photoemission from seven groups on silicon. Between channels, a change in the insulator's conduction edge over the channel's valence edge was 0.68 eV off (root mean square), where 0.5 was allowed and predicting no change gives 0.70. A change of insulator was 0.69 eV off for electrons, against 0.64, and 0.87 for holes, against 0.92. Without silica, both were about twice as far off as predicting no change. Against internal photoemission, the conduction edges of insulators other than silica lay 0.5 eV too low on silicon, on average, and 0.5 eV too high on germanium. Barriers for holes were 0.7 eV too high on average, and Al₂O₃'s and HfO₂'s on silicon 0.9 to 2.3 eV too high. Nine of the alloy channels weren't compared, SiGe among them. The channel's gap, which the barrier for electrons subtracts, is unchecked, as are the density, the permittivity and the bonds.", "properties": {}}, "caveats": ["The potential feels no long-range field, and it sets where the ions near the interface end up, and so the interface's dipole. Melting eight pairs again in r²SCAN moved their mean barriers by up to 0.7 eV, and the standard errors leave that out.", "A stack has a gap if r²SCAN gives it over 0.3 eV at its one k-point. The others are averaged in, and the mean is unsound if they are the majority.", "By our own rule, a cell is partly crystallised if its cations' strongest Bragg peak is over half a perfect crystal's. Glassy ones have 0.15 to 0.4 of it, and some lie between.", "The hybrid's gaps of these glasses can miss those of real films by about 2 eV either way. Silica's is 9.9 eV against a measured 8.9 (Afanas'ev and Stesmans, 2000)."], "this_stack": {"electron_barrier_ev": 4.283, "hole_barrier_ev": 5.131, "r2scan_gap_at_one_k_point_ev": 0.076}, "mean_of_all_stacks": {"electron_barrier_ev": 5.152, "hole_barrier_ev": 4.262, "percent_with_a_gap": 50.0}, "partly_crystallised": false, "strongest_bragg_peak_of_the_cations": 0.142, "mean_atom_of_the_channel_faces": {"bonds_to_insulator_anions": 2.0, "bonds_to_insulator_cations": 0.0, "bonds_along_the_face": 0.0, "share_with_under_four_bonds": 0.062}, "largest_force_left_ev_angstrom": 0.136, "quench_ps": 14.1, "structure_from_learned_potential": {"lattice_angstrom": [[11.361, 0.0, 0.0], [0.0, 11.361, 0.0], [0.0, 0.0, 33.901]], "sites_fractional": [["Ge", 0.0279, 0.9971, 0.4177], ["Ge", 0.2393, 0.2058, 0.4179], ["Ge", 0.0284, 0.5366, 0.4154], ["Ge", 0.2554, 0.728, 0.4176], ["Ge", 0.5164, 0.0339, 0.418], ["Ge", 0.75, 0.2167, 0.4187], ["Ge", 0.532, 0.5187, 0.4203], ["Ge", 0.7376, 0.7282, 0.4168], ["Ge", 0.1294, 0.3679, 0.3825], ["Ge", 0.3817, 0.1266, 0.3711], ["Ge", 0.1438, 0.8709, 0.3756], ["Ge", 0.3862, 0.6139, 0.3764], ["Ge", 0.6402, 0.3713, 0.3806], ["Ge", 0.8831, 0.1085, 0.3767], ["Ge", 0.6199, 0.8739, 0.3805], ["Ge", 0.8815, 0.631, 0.3728], ["Ge", 0.0007, 0.2499, 0.3376], ["Ge", 0.2552, 0.0, 0.3331], ["Ge", 0.007, 0.7575, 0.3341], ["Ge", 0.2504, 0.4937, 0.3371], ["Ge", 0.508, 0.2601, 0.3353], ["Ge", 0.7473, 0.9938, 0.3363], ["Ge", 0.4992, 0.7509, 0.336], ["Ge", 0.7534, 0.4991, 0.3356], ["Ge", 0.125, 0.125, 0.2932], ["Ge", 0.375, 0.375, 0.2932], ["Ge", 0.125, 0.625, 0.2932], ["Ge", 0.375, 0.875, 0.2932], ["Ge", 0.625, 0.125, 0.2932], ["Ge", 0.875, 0.375, 0.2932], ["Ge", 0.625, 0.625, 0.2932], ["Ge", 0.875, 0.875, 0.2932], ["Ge", 0.0, 0.0, 0.2513], ["Ge", 0.25, 0.25, 0.2513], ["Ge", 0.0, 0.5, 0.2513], ["Ge", 0.25, 0.75, 0.2513], ["Ge", 0.5, 0.0, 0.2513], ["Ge", 0.75, 0.25, 0.2513], ["Ge", 0.5, 0.5, 0.2513], ["Ge", 0.75, 0.75, 0.2513], ["Ge", 0.125, 0.375, 0.2094], ["Ge", 0.375, 0.125, 0.2094], ["Ge", 0.125, 0.875, 0.2094], ["Ge", 0.375, 0.625, 0.2094], ["Ge", 0.625, 0.375, 0.2094], ["Ge", 0.875, 0.125, 0.2094], ["Ge", 0.625, 0.875, 0.2094], ["Ge", 0.875, 0.625, 0.2094], ["Ge", 0.0, 0.25, 0.1676], ["Ge", 0.25, 0.0, 0.1676], ["Ge", 0.0, 0.75, 0.1676], ["Ge", 0.25, 0.5, 0.1676], ["Ge", 0.5, 0.25, 0.1676], ["Ge", 0.75, 0.0, 0.1676], ["Ge", 0.5, 0.75, 0.1676], ["Ge", 0.75, 0.5, 0.1676], ["Ge", 0.125, 0.125, 0.1257], ["Ge", 0.375, 0.375, 0.1257], ["Ge", 0.125, 0.625, 0.1257], ["Ge", 0.375, 0.875, 0.1257], ["Ge", 0.625, 0.125, 0.1257], ["Ge", 0.875, 0.375, 0.1257], ["Ge", 0.625, 0.625, 0.1257], ["Ge", 0.875, 0.875, 0.1257], ["Ge", 0.9989, 0.0012, 0.0816], ["Ge", 0.2486, 0.2482, 0.0843], ["Ge", 0.0003, 0.5032, 0.0827], ["Ge", 0.2559, 0.7409, 0.0832], ["Ge", 0.5031, 0.9971, 0.0847], ["Ge", 0.7553, 0.2459, 0.084], ["Ge", 0.5079, 0.4958, 0.0842], ["Ge", 0.7462, 0.7529, 0.0827], ["Ge", 0.1325, 0.3786, 0.0428], ["Ge", 0.3774, 0.1224, 0.0447], ["Ge", 0.1316, 0.8703, 0.0438], ["Ge", 0.3875, 0.6174, 0.0409], ["Ge", 0.652, 0.3896, 0.0436], ["Ge", 0.8623, 0.1157, 0.038], ["Ge", 0.6428, 0.8977, 0.0409], ["Ge", 0.867, 0.6238, 0.0406], ["Ge", 0.9906, 0.2624, 0.0047], ["Ge", 0.2789, 0.972, 0.0022], ["Ge", 1.0, 0.7541, 0.0017], ["Ge", 0.2957, 0.4562, 0.0003], ["Ge", 0.5115, 0.2584, 0.0122], ["Ge", 0.7091, 0.0457, 0.9802], ["Ge", 0.5014, 0.7729, 0.0067], ["Ge", 0.8086, 0.489, 0.9828], ["O", 0.8302, 0.2612, 0.4601], ["B", 0.1441, 0.4951, 0.6789], ["B", 0.4778, 0.4471, 0.7515], ["Al", 0.7562, 0.0368, 0.7293], ["O", 0.7198, 0.0339, 0.7791], ["O", 0.9084, 0.9015, 0.9011], ["O", 0.6062, 0.0722, 0.7062], ["B", 0.1005, 0.7077, 0.5907], ["O", 0.3857, 0.6483, 0.6969], ["O", 0.8632, 0.0126, 0.8452], ["B", 0.9653, 0.3154, 0.7002], ["B", 0.0021, 0.484, 0.622], ["O", 0.1361, 0.346, 0.8029], ["B", 0.4022, 0.1519, 0.4781], ["O", 0.7079, 0.1972, 0.6598], ["O", 0.1869, 0.7749, 0.6054], ["O", 0.2294, 0.1371, 0.7026], ["O", 0.222, 0.9931, 0.9538], ["B", 0.5488, 0.7406, 0.9254], ["O", 0.9667, 0.8739, 0.6649], ["Al", 0.4097, 0.0929, 0.5532], ["Al", 0.43, 0.8906, 0.6661], ["O", 0.4894, 0.4457, 0.7913], ["O", 0.9427, 0.5856, 0.7576], ["O", 0.9208, 0.7388, 0.7127], ["O", 0.6379, 0.6237, 0.4363], ["O", 0.9729, 0.7171, 0.4933], ["O", 0.5599, 0.3939, 0.7272], ["B", 0.1224, 0.2655, 0.8337], ["O", 0.5211, 0.448, 0.6611], ["B", 0.9873, 0.5118, 0.7297], ["O", 0.9426, 0.5326, 0.459], ["B", 0.5087, 0.458, 0.5007], ["B", 0.2871, 0.0376, 0.712], ["O", 0.3048, 0.858, 0.9068], ["B", 0.9781, 0.1912, 0.8816], ["O", 0.3475, 0.6996, 0.8075], ["B", 0.9265, 0.7028, 0.7507], ["B", 0.4147, 0.9019, 0.8999], ["B", 0.5293, 0.8376, 0.5432], ["O", 0.0028, 0.861, 0.8396], ["B", 0.1332, 0.9699, 0.7525], ["O", 0.6064, 0.0211, 0.8406], ["O", 0.4006, 0.2539, 0.8825], ["B", 0.9868, 0.8725, 0.9295], ["O", 0.2871, 0.8935, 0.6504], ["B", 0.8942, 0.8459, 0.6957], ["O", 0.9546, 0.2883, 0.5146], ["O", 0.8969, 0.288, 0.6677], ["O", 0.409, 0.5525, 0.9193], ["O", 0.081, 0.4453, 0.6481], ["B", 0.5086, 0.9899, 0.5999], ["O", 0.3286, 0.2324, 0.4598], ["O", 0.5506, 0.3353, 0.922], ["O", 0.5317, 0.9187, 0.6299], ["O", 0.3859, 0.8648, 0.9892], ["O", 0.9315, 0.4094, 0.7224], ["O", 0.0206, 0.531, 0.5215], ["B", 0.9925, 0.5971, 0.9428], ["O", 0.5317, 0.6507, 0.7469], ["B", 0.8129, 0.2115, 0.6801], ["O", 0.4281, 0.0014, 0.8773], ["B", 0.9922, 0.9581, 0.6373], ["O", 0.066, 0.257, 0.7091], ["O", 0.5732, 0.1461, 0.894], ["O", 0.6258, 0.7899, 0.5604], ["O", 0.2432, 0.9529, 0.7358], ["O", 0.8737, 0.5914, 0.9495], ["O", 0.23, 0.5271, 0.8851], ["O", 0.1992, 0.5414, 0.7913], ["O", 0.2676, 0.8694, 0.512], ["B", 0.9236, 0.797, 0.467], ["B", 0.294, 0.5219, 0.9196], ["B", 0.4904, 0.5706, 0.8897], ["B", 0.7825, 0.2774, 0.8749], ["O", 0.3993, 0.3445, 0.9885], ["O", 0.8786, 0.2151, 0.5889], ["O", 0.4854, 0.0243, 0.7631], ["O", 0.5213, 0.535, 0.5949], ["B", 0.4899, 0.4491, 0.6228], ["B", 0.2102, 0.9018, 0.9269], ["B", 0.9177, 0.1043, 0.5897], ["O", 0.2658, 0.049, 0.5487], ["O", 0.5682, 0.7124, 0.9637], ["B", 0.9245, 0.9247, 0.8616], ["O", 0.943, 0.858, 0.9671], ["O", 0.994, 0.88, 0.4508], ["O", 0.8702, 0.2182, 0.8955], ["O", 0.1013, 0.9895, 0.5109], ["B", 0.0588, 0.5239, 0.5582], ["B", 0.1264, 0.1835, 0.9333], ["O", 0.091, 0.5413, 0.7113], ["O", 0.7807, 0.4318, 0.5537], ["O", 0.0926, 0.1989, 0.9714], ["O", 0.4676, 0.794, 0.5122], ["B", 0.7002, 0.4881, 0.5325], ["O", 0.3493, 0.7701, 0.4566], ["O", 0.3697, 0.4706, 0.7345], ["B", 0.2749, 0.6226, 0.8008], ["B", 0.2839, 0.2329, 0.8854], ["B", 0.1184, 0.1551, 0.7182], ["B", 0.3405, 0.5394, 0.7032], ["B", 0.1102, 0.5306, 0.8802], ["O", 0.0298, 0.5559, 0.9077], ["O", 0.5929, 0.1551, 0.9827], ["B", 0.9792, 0.5978, 0.4909], ["O", 0.2342, 0.2265, 0.9221], ["O", 0.9185, 0.7758, 0.7829], ["O", 0.4961, 0.9471, 0.5593], ["Al", 0.7501, 0.0923, 0.8269], ["O", 0.1323, 0.1029, 0.4352], ["O", 0.4256, 0.0403, 0.4609], ["O", 0.9132, 0.0402, 0.6248], ["O", 0.9601, 0.0454, 0.5573], ["B", 0.0022, 0.8442, 0.7998], ["O", 0.982, 0.7359, 0.5902], ["B", 0.5771, 0.6952, 0.782], ["B", 0.891, 0.6634, 0.6018], ["O", 0.1031, 0.8538, 0.9196], ["O", 0.4478, 0.1776, 0.5135], ["O", 0.9033, 0.3654, 0.9781], ["B", 0.4543, 0.4589, 0.5707], ["B", 0.6966, 0.6925, 0.5616], ["O", 0.4977, 0.817, 0.7045], ["O", 0.6022, 0.8089, 0.7875], ["O", 0.7448, 0.2386, 0.8395], ["O", 0.6779, 0.4527, 0.9574], ["O", 0.9364, 0.0967, 0.4885], ["B", 0.1334, 0.4611, 0.8129], ["O", 0.5985, 0.616, 0.8115], ["O", 0.8055, 0.9111, 0.7092], ["B", 0.5343, 0.0549, 0.8713], ["B", 0.5314, 0.3634, 0.6894], ["O", 0.9203, 0.5694, 0.6267], ["O", 0.738, 0.3735, 0.8943], ["O", 0.2618, 0.4982, 0.6754], ["O", 0.5675, 0.6606, 0.8957], ["O", 0.0096, 0.4334, 0.5822], ["O", 0.4734, 0.1031, 0.6], ["Al", 0.5884, 0.9539, 0.7929], ["O", 0.1059, 0.9605, 0.6241], ["O", 0.6847, 0.6089, 0.5334], ["O", 0.6315, 0.1275, 0.4352], ["Al", 0.8945, 0.3342, 0.5584], ["O", 0.0124, 0.2341, 0.8452], ["O", 0.4615, 0.474, 0.464], ["O", 0.5149, 0.8522, 0.9142], ["B", 0.9072, 0.2155, 0.488], ["O", 0.0706, 0.0707, 0.7429], ["O", 0.4928, 0.4993, 0.8575], ["O", 0.6245, 0.4308, 0.5066], ["O", 0.7794, 0.6866, 0.5913], ["O", 0.0547, 0.1317, 0.9056], ["B", 0.3595, 0.816, 0.4943], ["O", 0.2386, 0.4874, 0.9531], ["O", 0.2229, 0.2263, 0.8508], ["O", 0.4212, 0.3751, 0.599], ["B", 0.1926, 0.8772, 0.6276], ["B", 0.5293, 0.5214, 0.8197], ["O", 0.0929, 0.8877, 0.7772], ["O", 0.5157, 0.2457, 0.681], ["B", 0.4976, 0.0401, 0.7251], ["B", 0.0015, 0.0489, 0.5199], ["O", 0.8054, 0.7885, 0.459], ["O", 0.0678, 0.6489, 0.9696], ["O", 0.0679, 0.4998, 0.8439], ["B", 0.2123, 0.971, 0.5251], ["O", 0.1342, 0.5984, 0.5767], ["B", 0.66, 0.3857, 0.9244], ["O", 0.4054, 0.0283, 0.6982], ["O", 0.8285, 0.162, 0.716], ["B", 0.4738, 0.7078, 0.7169], ["B", 0.5065, 0.246, 0.9005], ["O", 0.1454, 0.6269, 0.4341], ["B", 0.6087, 0.1724, 0.6799], ["O", 0.4313, 0.4641, 0.532]]}, "structure_after_r2scan": {"lattice_angstrom": [[11.361, 0.0, 0.0], [0.0, 11.361, 0.0], [0.0, 0.0, 33.901]], "sites_fractional": [["Ge", 0.0232, 0.0023, 0.4162], ["Ge", 0.2305, 0.2073, 0.4155], ["Ge", 0.0238, 0.5371, 0.4151], ["Ge", 0.2459, 0.7352, 0.4173], ["Ge", 0.5106, 0.0367, 0.4161], ["Ge", 0.7406, 0.2239, 0.4182], ["Ge", 0.5312, 0.5258, 0.4183], ["Ge", 0.7353, 0.732, 0.4153], ["Ge", 0.1254, 0.3707, 0.3819], ["Ge", 0.3755, 0.1275, 0.3698], ["Ge", 0.1368, 0.8739, 0.3749], ["Ge", 0.3825, 0.6227, 0.3769], ["Ge", 0.6344, 0.3744, 0.3797], ["Ge", 0.8775, 0.1151, 0.3775], ["Ge", 0.6171, 0.8762, 0.3799], ["Ge", 0.8786, 0.6312, 0.3728], ["Ge", 0.9996, 0.2502, 0.3369], ["Ge", 0.2525, 0.9982, 0.3321], ["Ge", 0.0045, 0.7561, 0.3334], ["Ge", 0.2506, 0.4959, 0.337], ["Ge", 0.5058, 0.2593, 0.3344], ["Ge", 0.7471, 0.9956, 0.3361], ["Ge", 0.4991, 0.7525, 0.3351], ["Ge", 0.7521, 0.4991, 0.3348], ["Ge", 0.125, 0.125, 0.2932], ["Ge", 0.375, 0.375, 0.2932], ["Ge", 0.125, 0.625, 0.2932], ["Ge", 0.375, 0.875, 0.2932], ["Ge", 0.625, 0.125, 0.2932], ["Ge", 0.875, 0.375, 0.2932], ["Ge", 0.625, 0.625, 0.2932], ["Ge", 0.875, 0.875, 0.2932], ["Ge", 0.0, 0.0, 0.2513], ["Ge", 0.25, 0.25, 0.2513], ["Ge", 0.0, 0.5, 0.2513], ["Ge", 0.25, 0.75, 0.2513], ["Ge", 0.5, 0.0, 0.2513], ["Ge", 0.75, 0.25, 0.2513], ["Ge", 0.5, 0.5, 0.2513], ["Ge", 0.75, 0.75, 0.2513], ["Ge", 0.125, 0.375, 0.2094], ["Ge", 0.375, 0.125, 0.2094], ["Ge", 0.125, 0.875, 0.2094], ["Ge", 0.375, 0.625, 0.2094], ["Ge", 0.625, 0.375, 0.2094], ["Ge", 0.875, 0.125, 0.2094], ["Ge", 0.625, 0.875, 0.2094], ["Ge", 0.875, 0.625, 0.2094], ["Ge", 0.0, 0.25, 0.1676], ["Ge", 0.25, 0.0, 0.1676], ["Ge", 0.0, 0.75, 0.1676], ["Ge", 0.25, 0.5, 0.1676], ["Ge", 0.5, 0.25, 0.1676], ["Ge", 0.75, 0.0, 0.1676], ["Ge", 0.5, 0.75, 0.1676], ["Ge", 0.75, 0.5, 0.1676], ["Ge", 0.125, 0.125, 0.1257], ["Ge", 0.375, 0.375, 0.1257], ["Ge", 0.125, 0.625, 0.1257], ["Ge", 0.375, 0.875, 0.1257], ["Ge", 0.625, 0.125, 0.1257], ["Ge", 0.875, 0.375, 0.1257], ["Ge", 0.625, 0.625, 0.1257], ["Ge", 0.875, 0.875, 0.1257], ["Ge", 0.9967, 0.0007, 0.0822], ["Ge", 0.2469, 0.2497, 0.0849], ["Ge", 0.0025, 0.4999, 0.0833], ["Ge", 0.2538, 0.7426, 0.0833], ["Ge", 0.5021, 0.9976, 0.0843], ["Ge", 0.7562, 0.2457, 0.0855], ["Ge", 0.4992, 0.5065, 0.0846], ["Ge", 0.743, 0.7561, 0.083], ["Ge", 0.1293, 0.3731, 0.0413], ["Ge", 0.3702, 0.1205, 0.0453], ["Ge", 0.1262, 0.868, 0.0435], ["Ge", 0.3808, 0.622, 0.0383], ["Ge", 0.6324, 0.3797, 0.0489], ["Ge", 0.8537, 0.1114, 0.0398], ["Ge", 0.6403, 0.8994, 0.0391], ["Ge", 0.8648, 0.621, 0.044], ["Ge", 0.9776, 0.2589, 0.0075], ["Ge", 0.2692, 0.9737, 0.003], ["Ge", 0.9933, 0.7477, 0.0035], ["Ge", 0.2892, 0.4561, 0.0001], ["Ge", 0.5009, 0.2562, 0.0128], ["Ge", 0.7048, 0.0512, 0.9827], ["Ge", 0.4937, 0.7792, 0.0047], ["Ge", 0.8025, 0.4939, 0.9875], ["O", 0.8058, 0.2823, 0.4606], ["B", 0.1034, 0.5731, 0.679], ["B", 0.4116, 0.4865, 0.7457], ["Al", 0.7184, 0.0902, 0.7381], ["O", 0.6828, 0.0685, 0.7873], ["O", 0.8751, 0.9092, 0.9096], ["O", 0.5692, 0.1269, 0.7145], ["B", 0.0523, 0.7674, 0.5925], ["O", 0.382, 0.7025, 0.6862], ["O", 0.816, 0.031, 0.8577], ["B", 0.9369, 0.3815, 0.7129], ["B", 0.9586, 0.5415, 0.6249], ["O", 0.1232, 0.336, 0.8015], ["B", 0.3952, 0.1576, 0.4743], ["O", 0.6787, 0.2549, 0.6715], ["O", 0.1376, 0.8351, 0.6081], ["O", 0.1977, 0.1952, 0.7127], ["O", 0.2057, 0.0009, 0.9556], ["B", 0.5274, 0.7434, 0.922], ["O", 0.9204, 0.9214, 0.6685], ["Al", 0.3631, 0.1261, 0.5479], ["Al", 0.3917, 0.9499, 0.6699], ["O", 0.428, 0.4854, 0.7853], ["O", 0.9292, 0.6652, 0.7646], ["O", 0.8549, 0.7913, 0.7162], ["O", 0.6375, 0.6276, 0.4361], ["O", 0.9666, 0.7256, 0.4912], ["O", 0.474, 0.4069, 0.723], ["B", 0.1099, 0.2592, 0.8333], ["O", 0.4258, 0.4651, 0.6576], ["B", 0.9693, 0.5868, 0.7372], ["O", 0.943, 0.5356, 0.4596], ["B", 0.4862, 0.4743, 0.499], ["B", 0.2517, 0.0921, 0.7199], ["O", 0.2749, 0.8627, 0.9079], ["B", 0.9717, 0.1858, 0.8777], ["O", 0.2715, 0.7218, 0.7941], ["B", 0.8878, 0.7734, 0.7542], ["B", 0.3844, 0.9096, 0.9024], ["B", 0.4686, 0.8727, 0.5503], ["O", 0.9639, 0.8903, 0.8461], ["B", 0.0992, 0.0251, 0.7607], ["O", 0.5638, 0.0508, 0.8474], ["O", 0.361, 0.3003, 0.8974], ["B", 0.9595, 0.8788, 0.9359], ["O", 0.2495, 0.9418, 0.654], ["B", 0.8414, 0.9, 0.6982], ["O", 0.9044, 0.3241, 0.5196], ["O", 0.8538, 0.3599, 0.6843], ["O", 0.377, 0.572, 0.9178], ["O", 0.0343, 0.5095, 0.6531], ["B", 0.451, 0.0484, 0.6018], ["O", 0.3226, 0.2385, 0.4561], ["O", 0.5366, 0.3765, 0.9211], ["O", 0.4885, 0.9963, 0.6345], ["O", 0.3799, 0.8743, 0.9875], ["O", 0.9235, 0.4774, 0.7366], ["O", 0.0202, 0.5476, 0.5226], ["B", 0.9725, 0.6001, 0.9415], ["O", 0.5041, 0.6978, 0.7431], ["B", 0.7766, 0.2747, 0.695], ["O", 0.3937, 0.0234, 0.8882], ["B", 0.9505, 0.0134, 0.6442], ["O", 0.0322, 0.3118, 0.7175], ["O", 0.5307, 0.1795, 0.899], ["O", 0.5629, 0.8275, 0.5694], ["O", 0.206, 0.0048, 0.7421], ["O", 0.8559, 0.5927, 0.9514], ["O", 0.2006, 0.5209, 0.886], ["O", 0.1519, 0.5356, 0.7866], ["O", 0.2147, 0.8985, 0.5064], ["B", 0.9203, 0.8095, 0.466], ["B", 0.2673, 0.5254, 0.9196], ["B", 0.4563, 0.5813, 0.8873], ["B", 0.7812, 0.3002, 0.8821], ["O", 0.3941, 0.3459, 0.9878], ["O", 0.8477, 0.2776, 0.598], ["O", 0.448, 0.072, 0.7698], ["O", 0.4858, 0.5195, 0.5905], ["B", 0.4128, 0.4642, 0.6181], ["B", 0.1842, 0.9105, 0.9291], ["B", 0.8788, 0.1639, 0.5983], ["O", 0.2221, 0.0909, 0.5358], ["O", 0.5559, 0.7235, 0.9602], ["B", 0.8843, 0.9428, 0.8708], ["O", 0.9214, 0.8555, 0.9736], ["O", 0.9924, 0.8974, 0.4536], ["O", 0.8856, 0.2504, 0.8946], ["O", 0.0417, 0.9954, 0.5251], ["B", 0.0312, 0.5693, 0.5609], ["B", 0.0892, 0.173, 0.9341], ["O", 0.0593, 0.621, 0.7127], ["O", 0.7551, 0.4946, 0.5573], ["O", 0.0322, 0.1687, 0.969], ["O", 0.4116, 0.8238, 0.5194], ["B", 0.6645, 0.5373, 0.5368], ["O", 0.3217, 0.7836, 0.4597], ["O", 0.32, 0.545, 0.7283], ["B", 0.2131, 0.6321, 0.7905], ["B", 0.2501, 0.2582, 0.8945], ["B", 0.0845, 0.2111, 0.7272], ["B", 0.3097, 0.6107, 0.6946], ["B", 0.0824, 0.5234, 0.8796], ["O", 0.0001, 0.5606, 0.905], ["O", 0.5902, 0.1641, 0.9823], ["B", 0.9769, 0.6064, 0.4902], ["O", 0.1895, 0.2387, 0.9288], ["O", 0.8821, 0.8598, 0.7822], ["O", 0.4321, 0.9828, 0.5646], ["Al", 0.7119, 0.1163, 0.8366], ["O", 0.1258, 0.1061, 0.4358], ["O", 0.4179, 0.0448, 0.4586], ["O", 0.8747, 0.1005, 0.6336], ["O", 0.912, 0.1004, 0.5657], ["B", 0.9691, 0.9013, 0.8063], ["O", 0.9337, 0.7925, 0.5917], ["B", 0.5283, 0.7361, 0.7811], ["B", 0.8445, 0.7182, 0.6034], ["O", 0.0745, 0.8667, 0.9241], ["O", 0.4396, 0.1864, 0.5098], ["O", 0.8917, 0.3678, 0.983], ["B", 0.4018, 0.468, 0.565], ["B", 0.6432, 0.7374, 0.5667], ["O", 0.4691, 0.876, 0.7062], ["O", 0.5498, 0.8485, 0.7902], ["O", 0.7231, 0.261, 0.85], ["O", 0.6624, 0.4565, 0.9678], ["O", 0.9093, 0.1286, 0.4953], ["B", 0.1068, 0.4503, 0.8114], ["O", 0.5334, 0.6532, 0.8102], ["O", 0.7595, 0.9754, 0.7102], ["B", 0.4936, 0.0831, 0.8791], ["B", 0.4559, 0.381, 0.6842], ["O", 0.8754, 0.625, 0.628], ["O", 0.7423, 0.387, 0.9071], ["O", 0.2173, 0.5894, 0.6695], ["O", 0.5461, 0.658, 0.8938], ["O", 0.9742, 0.4879, 0.5863], ["O", 0.4118, 0.1582, 0.5955], ["Al", 0.5471, 0.9927, 0.7985], ["O", 0.0663, 0.0184, 0.6333], ["O", 0.6313, 0.6548, 0.5382], ["O", 0.6241, 0.1309, 0.4336], ["Al", 0.8586, 0.3856, 0.5626], ["O", 0.0043, 0.2059, 0.8388], ["O", 0.4528, 0.4806, 0.4606], ["O", 0.4857, 0.8507, 0.9091], ["B", 0.8727, 0.2451, 0.4925], ["O", 0.0351, 0.1238, 0.7502], ["O", 0.4422, 0.5186, 0.8531], ["O", 0.6002, 0.4685, 0.511], ["O", 0.732, 0.7396, 0.5939], ["O", 0.0419, 0.1177, 0.9012], ["B", 0.3137, 0.8409, 0.4955], ["O", 0.222, 0.4841, 0.954], ["O", 0.2045, 0.2481, 0.8574], ["O", 0.3273, 0.416, 0.5934], ["B", 0.1505, 0.9318, 0.6326], ["B", 0.4692, 0.5541, 0.8155], ["O", 0.0663, 0.9517, 0.7894], ["O", 0.4741, 0.2674, 0.6723], ["B", 0.4606, 0.0905, 0.7319], ["B", 0.9561, 0.0793, 0.5293], ["O", 0.8038, 0.8035, 0.4555], ["O", 0.0532, 0.6517, 0.9665], ["O", 0.0442, 0.4813, 0.8439], ["B", 0.1614, 0.9971, 0.5227], ["O", 0.0891, 0.6601, 0.5778], ["B", 0.6493, 0.4048, 0.9312], ["O", 0.3677, 0.08, 0.7051], ["O", 0.7902, 0.2196, 0.7299], ["B", 0.455, 0.7607, 0.7129], ["B", 0.4756, 0.285, 0.9063], ["O", 0.138, 0.6316, 0.4323], ["B", 0.5746, 0.2151, 0.6842], ["O", 0.3943, 0.4664, 0.5259]]}, "definitions": "The barrier for holes is the channel's valence edge less the insulator's, and that for electrons is the insulator's conduction edge less the channel's. By our own rule, the glass's valence edge passes over one filled level for every 20 anions, which in oxides usually puts it 0.2 to 0.7 eV under the highest, and with nitrogen can put it further. Its conduction edge passes over up to as many empty levels that are spread over fewer than ten atoms.", "run_times": ["r²SCAN and HSE06 on the channel's crystal in our DFT code (8 atoms): 44 s on 16 vCPUs (Intel Xeon).", "melt, quench and vibrations of the glass with PET-MAD, 6 runs (130 atoms): 1,109 to 1,446 s each on 4 vCPUs (Intel Xeon).", "r²SCAN relaxation of the glass in our DFT code, 6 runs (130 atoms): 233 to 2,054 s each on 16 vCPUs (AMD EPYC, Intel Xeon).", "levels of the glass in our DFT code, once with HSE06 and twice with dielectric-dependent PBE0, 6 runs (130 atoms): 219 to 491 s each on 16 vCPUs (AMD EPYC, Intel Xeon).", "melt and quench of the insulator on the channel with PET-MAD, 10 runs (264 atoms): 1,497 to 3,263 s each on 16 vCPUs (AMD EPYC).", "r²SCAN relaxation of the stack in our DFT code, 10 runs (264 atoms): 320 to 585 s each on 16 vCPUs (AMD EPYC, Intel Xeon)."]}